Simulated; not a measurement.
{"formula": "Sc2CoAl4Si2", "space_group": "I4/mmm", "property": "electric field gradients and quadrupole couplings", "method": {"name": "r²SCAN", "program": "dft", "known_error": "In our tests on 74 crystals, 83 quadrupole couplings of various elements lay typically 10% from the measured ones, and within 25% four times in five, though small ones can be far off."}, "notes": ["The gradients are for atoms at rest. Vzz is the tensor's principal value of largest size. A coupling is the size of eQVzz/h, for the isotope's tabulated quadrupole moment Q (Stone, IAEA, INDC(NDS)-0833, 2021)."], "caution": "Some of these results are doubtful; see the notes after them.", "values": {"sites": {"Sc": {"Vzz_1e21_V_per_m2": -0.41, "asymmetry": 0.0, "isotope": "45Sc", "quadrupole_coupling_size_MHz": 2.16, "highest_NQR_line_MHz": 0.462}, "Co": {"Vzz_1e21_V_per_m2": 3.04, "asymmetry": 0.0, "isotope": "59Co", "quadrupole_coupling_size_MHz": 30.9, "highest_NQR_line_MHz": 6.62}, "Al": {"Vzz_1e21_V_per_m2": 3.61, "asymmetry": 0.92, "Vzz_axis": "at right angles to c", "isotope": "27Al", "quadrupole_coupling_size_MHz": 12.8, "highest_NQR_line_MHz": 3.43}, "Si": {"Vzz_1e21_V_per_m2": -0.33, "asymmetry": 0.0}}}, "structure": {"cell": {"a": 3.982, "c": 18.627}, "sites": [["Sc", "4e", 0, 0, 0.1857], ["Co", "2a", 0, 0, 0], ["Al", "8g", 0, 0.5, 0.0694], ["Si", "4e", 0, 0, 0.333]], "relaxed_in": "r²SCAN", "starting_structure": "a calculated one, made by putting other elements into a structure from the Materials Project or the Crystallography Open Database and relaxing it with the learned potential PET-OMat"}, "ground_state": {"method": "r²SCAN", "program": "dft", "energy_above_hull_meV_per_atom": 0, "magnetic_order": "none"}, "notes_on_the_results": {"notes": ["By Löwdin's projections, Al's p orbital along the axis of Vzz holds 0.59 electrons, and the two across it 0.81 each on average. These counts move charge from anions to cations, so they compare only between sites with like neighbours, and to about 0.03 electron. In our tests such counts followed large changes of a gradient, but not always those of about 10%.", "At Sc, Co and Si, a coarser mesh of k-points may change the gradient by up to a quarter, or by 0.04 × 10²¹ V/m² where it is small.", "Where the asymmetry is near 1, Vzz's sign and axis say little."]}, "run_times": {"this_property": ["r²SCAN single point with electric field gradients, 2 runs (9 atoms): 7 s (1,600 k-points) and 13 s (2,700 k-points) on 16 vCPUs (AMD EPYC).", "r²SCAN single point (9 atoms, 675 k-points): 17 s on 4 vCPUs (AMD EPYC).", "Together these used 6.5 vCPU-minutes."]}}